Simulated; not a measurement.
{"film": "amorphous MgSiO₃", "guest": "Ni", "charge": "0", "method": "Plane-wave PAW DFT in our DFT code, at Γ, in fixed periodic cells with one added atom of the guest. Many starts were proposed by a learned potential, and r²SCAN found every structure here, with a cutoff of 330 eV, coarse grids and a held total spin. Energies are single points at those structures, with a free spin and the program's search for lower electronic states, in r²SCAN, r²SCAN+rVV10 and PBEsol at 570 eV, and in HSE06 and DD-PBE0 at 510 eV. (The cutoffs are smooth, and the program's warnings quote their upper ends, 10% higher.) Another method may prefer another site, spin or path than r²SCAN's. DD-PBE0 is PBE0 with 1/ε∞ of exact exchange, here 0.4. A full shell with a wide gap was tested for a magnetic state only in r²SCAN. There is no spin–orbit coupling, and no thermal or zero-point term. A cell's highest filled and lowest empty Kohn–Sham levels are given where they lie at the guest, shifted for its images, which can put them outside the gap.", "cells": "The film is modelled by 5 periodic cells, with no surface, which were chosen from 8 for a low energy and a wide gap. They were quenched from the melt, with springs to keep hot anions from pairing: 5 by the learned potential NEP89, under 1 GPa, at a median of about 9 K/ps. The learned potential PET-MAD-S 1.6 then annealed each briefly and kept whichever of 210 or more local disturbances lowered it, and r²SCAN+rVV10 relaxed it to zero stress. This record uses 2 of them.", "check_against_measurements": "This film and charge haven't been checked. In the method's main check, which it missed, singly charged ions' barriers in SiO₂ and As₂Se₃ were about a quarter too low. Six looser comparisons were from 56% too low to 31% too high, and four disputed or doubtful measurements were missed by factors of 2 to 9.", "known_errors": "Cells' barriers scatter by a median 21% of their mean. A missed chain leaves a barrier too high, and a missed site too low. Searched twice as hard from another seed, 11 barriers under 2.8 eV moved by a mean of 7% (37% at worst). Higher ones are usually too high: 11 moved by a mean of 12% (39% at worst), mostly downwards. The RPA, at r²SCAN's structures, differed from 113 full shells' barriers by a mean of 4%, and VASP's r²SCAN from 14 barriers by 1%. In cells four times as large, 9 barriers at charge +1 moved by a mean of 1.4%, and 3 other saddles weren't found again. Real films have rarer and deeper traps, and other defects, than a few small cells do.", "film_alone": {"atoms_in_a_cell": {"Mg": 22, "O": 66, "Si": 22}, "density_g_per_cm3": 2.81, "r²SCAN_permittivity_at_Γ_as_a_median_of_three_cells": {"static": 7.14, "optical": 2.53}, "gap_at_Γ_eV": {"r²SCAN": 4.49, "r²SCAN+rVV10": 4.39, "PBEsol": 3.8, "HSE06": 5.57, "DD-PBE0": 7.84}}, "definitions": "A cell's barrier is the highest top on the lowest chain of hops found that takes the guest from its lowest site to a site at least 10 Å away, and counts from the lowest site. The search, in r²SCAN, pulled the guest from the low sites in many directions, ran elastic bands between some of them, converged the saddles that mattered, and relaxed to both sides of each. The other methods were run only at the first site and r²SCAN's one or two highest tops, so they can miss their own highest. It's that atom's own barrier, with no field and no other defect. The charge is the whole cell's, and the barrier has no correction for its images. The film's strain energy is that of its atoms as they stand, with the guest taken away, over the untouched film. Its lasting change compares the last site with the first, each emptied and relaxed. Two of the film's atoms count as bonded up to 0.33 Å over their covalent radii's sum, unless both are Si, Ge, B or P and they share two or more N, O or C neighbours. A bond is listed as broken or made only if their distance also changes by over 0.5 Å, and a metal's contacts with metals, Si or Ge aren't listed.", "this_charge's_mean_energy_over_the_stablest_at_mid-gap_eV": {"r²SCAN": 1.29, "HSE06": 2.26}, "mean_barrier_eV": {"r²SCAN": 1.63, "r²SCAN+rVV10": 1.62, "PBEsol": 1.68, "HSE06": 1.48, "DD-PBE0": 1.33}, "methods_spread_percent_of_r²SCAN's": 21, "methods_agree_on_the_cells'_order": true, "rates": {"about": "log₁₀ of the rate a second of such a move, from each method's mean barrier, with an assumed prefactor of 10¹³ a second, no field, and the film and the charge unchanged. An error of 0.2 eV is 1.5 powers of ten at 400 °C.", "100 °C": {"r²SCAN": -9.0, "r²SCAN+rVV10": -8.9, "PBEsol": -9.7, "HSE06": -7.0, "DD-PBE0": -5.0, "r²SCAN's_slowest_and_fastest_cells": [-12.3, -5.9]}, "400 °C": {"r²SCAN": 0.8, "r²SCAN+rVV10": 0.9, "PBEsol": 0.4, "HSE06": 1.9, "DD-PBE0": 3.0, "r²SCAN's_slowest_and_fastest_cells": [-1.0, 2.6]}}, "by_cell": {"cell 1": {"search": "479 pulls and 20 bands met 137 sites and 43 converged saddles, in 12,191 force calls, of which the last 3,777 gained little or nothing.", "barrier_eV": {"r²SCAN": 1.87, "r²SCAN+rVV10": 1.86, "PBEsol": 1.84, "HSE06": 1.74, "DD-PBE0": 1.59}, "r²SCAN": {"lowest_site": {"film's_bonds_changed": {"broken": {"Mg–O": 1}}, "neighbours_Å": "O 1.90, O 1.92, Mg 2.59, Mg 2.60", "guest's_Bader_charge_e": -0.04, "cell's_moment_μB": 0, "highest_filled_level": {"over_the_film's_valence_edge_eV": 2.91, "share_on_the_guest": 0.91}, "film's_strain_energy_eV": 0.79, "atoms_within_3.6_Å_of_the_guest_xyz": "O -1.45 -0.47 -1.13; O 1.66 0.45 0.86; Mg -1.16 2.27 0.46; Mg 0.31 -0.50 -2.54; Si 1.69 1.94 1.57; Mg 3.05 -0.48 -0.24; Si -2.48 0.68 -1.77; O 0.23 2.57 1.80; O 2.28 -0.65 -2.10; O -2.36 2.10 -1.04; O 0.77 -3.37 -0.51; O 0.97 -0.59 3.36"}, "highest_top": {"distance_from_the_lowest_site_Å": 9.4, "film's_bonds_changed_since_then": {"made": {"Mg–O": 1}}, "neighbours_Å": "O 1.91, Mg 2.35, Mg 2.89", "guest's_Bader_charge_e": 0.07, "cell's_moment_μB": 0.0, "guest's_Hirshfeld_moment_μB": 0.36, "highest_filled_level": {"over_the_film's_valence_edge_eV": 3.55, "share_on_the_guest": 0.79}, "film's_strain_energy_eV": 0.59, "atoms_within_3.6_Å_of_the_guest_xyz": "O -1.86 0.43 -0.06; Mg -0.89 1.66 1.40; O 0.65 -0.23 -2.43; Si -2.19 -0.86 -1.00; O -1.26 -2.19 -0.72; O 2.03 -0.93 1.76; Mg 0.52 -2.15 -1.86; O 2.54 1.00 -1.08; O 0.51 1.18 2.76; Si 1.97 0.52 2.48; Si 1.91 0.73 -2.52; O -2.14 -0.61 -2.61; O 2.49 -2.12 -1.20"}, "hops": [{"top_eV": 1.69, "neighbours_at_the_top_Å": "O 1.88, Si 2.15, O 2.15, O 2.18, O 2.48, Mg 2.68", "next_site_eV": 0.78, "neighbours_there_Å": "O 1.87, O 1.97, Mg 2.93", "guest_moves_Å": 5.5, "film's_largest_move_Å": 0.8, "lesser_sites_passed": 4}, {"top_eV": 1.33, "neighbours_at_the_top_Å": "O 1.95, O 2.19, Si 2.46, Mg 2.83", "next_site_eV": 0.64, "neighbours_there_Å": "O 1.82, O 1.84, Si 2.17", "guest_moves_Å": 2.3, "film's_largest_move_Å": 0.6}, {"top_eV": 1.61, "neighbours_at_the_top_Å": "O 2.04, O 2.17, O 2.45, Si 2.59, Mg 2.67", "next_site_eV": 1.12, "neighbours_there_Å": "O 1.83, O 1.90", "guest_moves_Å": 1.6, "film's_largest_move_Å": 1.3}, {"top_eV": 1.72, "neighbours_at_the_top_Å": "O 1.97, O 2.21, Mg 2.49", "next_site_eV": 0.86, "neighbours_there_Å": "O 1.82, O 1.88, Si 2.16, O 2.30", "guest_moves_Å": 3.4, "film's_largest_move_Å": 1.7, "lesser_sites_passed": 3}, {"top_eV": 1.69, "top_is": "the highest point of a pull or a band, as no saddle converged", "neighbours_at_the_top_Å": "O 1.85, O 1.85, O 2.46, Mg 2.51", "next_site_eV": 0.99, "neighbours_there_Å": "O 1.86, O 1.90, Si 2.29, Mg 2.90", "guest_moves_Å": 2.1, "film's_largest_move_Å": 1.5}, {"top_eV": 1.87, "neighbours_at_the_top_Å": "O 1.91, Mg 2.35, Mg 2.89", "next_site_eV": 0.0, "neighbours_there_Å": "O 1.90, O 1.92, Mg 2.59, Mg 2.60", "guest_moves_Å": 2.8, "film's_largest_move_Å": 0.7, "lesser_sites_passed": 1}], "film's_bonds_changed_at_the_end": "none", "lasting_change_in_the_film_eV": 0.0}}, "cell 2": {"search": "16 paths that a learned potential proposed, 347 pulls and 11 bands met 199 sites and 95 converged saddles, in 12,426 force calls, of which the last 3,706 gained little or nothing.", "barrier_eV": {"r²SCAN": 1.4, "r²SCAN+rVV10": 1.39, "PBEsol": 1.52, "HSE06": 1.23, "DD-PBE0": 1.08}, "r²SCAN": {"lowest_site": {"film's_bonds_changed": {"broken": {"Mg–O": 8}, "made": {"Mg–O": 9}}, "neighbours_Å": "O 1.81, O 1.83, Mg 2.37, Mg 2.45", "guest's_Bader_charge_e": -0.08, "cell's_moment_μB": 0, "highest_filled_level": {"over_the_film's_valence_edge_eV": 2.45, "share_on_the_guest": 0.86}, "film's_strain_energy_eV": 0.5, "atoms_within_3.6_Å_of_the_guest_xyz": "O -0.83 1.55 -0.43; O 0.57 -1.61 0.65; Mg 1.00 -0.24 2.13; Mg -2.33 0.32 0.66; O -0.03 0.47 -2.69; Si -0.60 1.92 -2.02; O 0.75 -2.10 -1.87; Si 1.28 -2.67 -0.38; Si 1.10 -0.71 -2.71; Mg -1.26 -2.78 0.69; Mg -0.88 2.82 1.14; O -2.37 -1.45 1.60; O 2.51 -0.13 -2.13; O 0.00 1.69 2.99"}, "highest_top": {"distance_from_the_lowest_site_Å": 6.5, "film's_bonds_changed_since_then": {"broken": {"Mg–O": 2}, "made": {"Mg–O": 2}}, "neighbours_Å": "O 1.87, O 2.41, Mg 2.53", "guest's_Bader_charge_e": 0.14, "cell's_moment_μB": 0.0, "guest's_Hirshfeld_moment_μB": 0.33, "highest_filled_level": {"over_the_film's_valence_edge_eV": 3.38, "share_on_the_guest": 0.81}, "film's_strain_energy_eV": -0.01, "atoms_within_3.6_Å_of_the_guest_xyz": "O -1.43 1.05 -0.59; O 2.13 0.87 0.72; Mg 0.58 -0.62 -2.38; Si -1.24 2.60 0.00; O 0.17 2.75 0.87; O 1.47 -2.15 -1.37; Si 1.48 2.04 1.66; Si -2.64 0.68 -1.70; O -0.84 -0.54 3.05; O -1.48 -2.83 -0.54; O 0.55 1.31 -2.97; O -2.99 -0.87 -1.41; O 2.31 -2.39 1.05; Si 2.81 -2.10 -0.47; Si -2.10 -2.17 -1.86"}, "hops": [{"top_eV": 1.33, "neighbours_at_the_top_Å": "O 1.90, O 2.34, O 2.40, Si 2.53, Mg 2.53", "next_site_eV": 0.08, "neighbours_there_Å": "O 1.82, O 1.83, Si 2.11", "guest_moves_Å": 3.8, "film's_largest_move_Å": 0.7, "lesser_sites_passed": 4}, {"top_eV": 1.27, "neighbours_at_the_top_Å": "O 1.99, O 2.16, Si 2.19", "next_site_eV": 0.43, "neighbours_there_Å": "O 1.90, O 1.98, Si 2.20", "guest_moves_Å": 2.2, "film's_largest_move_Å": 0.5, "lesser_sites_passed": 2}, {"top_eV": 1.06, "neighbours_at_the_top_Å": "O 1.82, Si 2.55", "next_site_eV": 0.25, "neighbours_there_Å": "O 1.88, O 1.92", "guest_moves_Å": 2.1, "film's_largest_move_Å": 0.6}, {"top_eV": 1.23, "neighbours_at_the_top_Å": "O 1.86, Mg 2.94", "next_site_eV": 0.62, "neighbours_there_Å": "O 1.88, O 1.91, Si 2.29, Mg 2.64", "guest_moves_Å": 1.7, "film's_largest_move_Å": 0.3}, {"top_eV": 1.4, "neighbours_at_the_top_Å": "O 1.87, O 2.41, Mg 2.53", "next_site_eV": 0.27, "neighbours_there_Å": "O 1.91, O 1.94, O 2.30, Mg 2.45, Mg 2.83", "guest_moves_Å": 5.3, "film's_largest_move_Å": 0.7, "lesser_sites_passed": 3}, {"top_eV": 1.21, "neighbours_at_the_top_Å": "O 2.02, O 2.12, O 2.27, O 2.44, Mg 2.49, Mg 2.55", "next_site_eV": 0.95, "neighbours_there_Å": "O 1.90, O 1.92, O 2.19, Mg 2.53, Mg 2.81", "guest_moves_Å": 1.0, "film's_largest_move_Å": 0.8}], "film's_bonds_changed_at_the_end": {"broken": {"Mg–O": 2}, "made": {"Mg–O": 2}}, "lasting_change_in_the_film_eV": 0.02}}}, "doubts": ["Some of these results are doubtful; see the notes after them."], "notes_on_the_results": {"doubts": ["At the highest top in cell 1, the state in HSE06 and DD-PBE0 has opposite spins on different atoms, but the structure was found without spin.", "At the highest top in cell 2, the state in HSE06 and DD-PBE0 has opposite spins on different atoms, but the structure was found without spin."]}, "run_times": ["further relaxations at one charge, in r²SCAN at the searches' cutoff, in our DFT code, 2 runs (111 atoms): 77 to 111 s each on one H100.", "a stretch of the search for hops, in r²SCAN at the searches' cutoff, in our DFT code, 3 runs (111 atoms): 400 to 1,437 s each on one H100.", "bands that could complete a lower chain, in r²SCAN at the searches' cutoff, in our DFT code (111 atoms): 27 s on one H100.", "single points in r²SCAN, with the search for lower states, in our DFT code, 7 runs (110 to 111 atoms): 122 to 992 s each on 8 vCPUs (AMD EPYC 9755).", "single points in r²SCAN, then r²SCAN+rVV10, then PBEsol, with the search for lower states, in our DFT code, 6 runs (111 atoms): 224 to 522 s each on 8 vCPUs (AMD EPYC 9755).", "single points in HSE06, then DD-PBE0, with the search for lower states, in our DFT code, 6 runs (111 atoms): 42 to 46 s each on one H100.", "relaxations of the film with the guest taken out, in r²SCAN at the searches' cutoff, in our DFT code, 2 runs (110 atoms): 198 to 249 s each on 4 vCPUs (AMD EPYC 9755).", "searches for saddles and their ends with a learned potential, and not DFT, 2 runs (111 atoms): 420 to 507 s each on one shared H100.", "saddles from proposed paths, in r²SCAN at the searches' cutoff, in our DFT code (111 atoms): 260 s on one H100."]}